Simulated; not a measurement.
{"formula": "Ba4Sn3O10", "space_group": "I4/mmm", "property": "orbital make-up of the electronic states", "method": {"name": "r²SCAN, with Löwdin's projections of the states", "program": "our DFT code", "known_error": "In our tests on 61 crystals, our DFT code and VASP agreed within 0.05 eV on a centre and 1 point on a share nine times in ten, but another choice of orbitals often changes a share by 10 to 60% of itself, and typically moves a centre by 0.1 eV, or by 0.3 for an early metal's d and 0.7 for a metal's p."}, "notes": ["Our DFT code projects the states on free atoms' orbitals, made orthogonal by Löwdin's method, and our own script averages over energy, so counts and shares are approximate.", "A shell's centre is the mean energy of the middle 80% of its filled states, over all its element's atoms, and its marks are the means around their 10% and 90% points. Its count includes its share of the bonds, so a formally empty shell has one too.", "What a shell has below the lowest energy that is counted, as in the 2s bands of N, O and F, is left out, so its count can be short.", "Energies are from the valence-band top, and states are counted down to −12 eV, or −17 for Ba 5p and Sn 5s. A shell may have gaps between its marks, so its centre is a mean and needn't be a level. Weight in a distant band can pull a mark far out, and the centre too.", "The shares of the highest filled and the lowest empty state are means over any states that are degenerate with them. Those within 0.3 eV can differ, since a flatter band nearby can outweigh that state.", "The rest of the states lies in shells that aren't named, such as most elements' outer s, or in no orbital, as between the atoms. Most metals' empty p shells aren't projected on, so their neighbours' counts and shares take in part of that weight.", "The empty d shell of Ba is projected on for the shares, and not for the counts.", "The d shell of Ba is wide enough to take in part of the neighbours' states, so its weight in the filled states can be too high.", "These states are calculated without spin–orbit coupling, which would split Ba 5p and Sn 5p.", "The remaining notes are on the crystal's structure and ground state.", "The gap of an oxide of Zn, Cd, In or tetravalent Sn in r²SCAN is often half the real one."], "structure": {"cell": {"a": 4.143, "c": 29.83}, "sites": [["Ba", "4e", 0, 0, 0.2969], ["Ba", "4e", 0, 0, 0.4313], ["Sn", "2a", 0, 0, 0], ["Sn", "4e", 0, 0, 0.1388], ["O", "4c", 0, 0.5, 0], ["O", "4e", 0, 0, 0.0692], ["O", "4e", 0, 0, 0.2078], ["O", "8g", 0, 0.5, 0.1379]], "relaxed_in": "r²SCAN", "starting_structure": "a calculated one from the Alexandria database"}, "values": {"filled_shells": {"Ba 5p": {"electrons_per_atom": 5.9, "centre_eV": -10.35, "lower_mark_eV": -10.7, "upper_mark_eV": -9.4}, "Sn 5s": {"electrons_per_atom": 0.6, "centre_eV": -6.45, "lower_mark_eV": -8.7, "upper_mark_eV": -3.9}, "Sn 5p": {"electrons_per_atom": 0.9, "centre_eV": -3.7, "lower_mark_eV": -6.9, "upper_mark_eV": -1.6}, "O 2p": {"electrons_per_atom": 5.2, "centre_eV": -1.53, "lower_mark_eV": -4.7, "upper_mark_eV": -0.4}}, "shares_within_0.3_eV_of_the_valence_band_top_percent": {"O 2p": 95, "Ba 5d": 2, "the rest": 3}, "shares_within_0.3_eV_of_the_conduction_band_bottom_percent": {"Sn 5s": 54, "O 2p": 15, "Sn 5p": 2, "Ba 5d": 1, "the rest": 28}, "shares_of_the_highest_filled_state_percent": {"O 2p": 98, "the rest": 1}, "shares_of_the_lowest_empty_state_percent": {"Sn 5s": 54, "O 2p": 12, "Sn 5p": 1, "Ba 5d": 1, "the rest": 33}}, "ground_state": {"method": "r²SCAN", "program": "our DFT code", "energy_above_hull_meV_per_atom": 0, "magnetic_order": "none"}, "notes_on_the_results": {"notes": ["The highest energy at which Ba 5p holds most of the states is −10.03 eV, and the next band begins 1.60 eV above that."]}, "run_times": {"this_property": ["Our DFT code, r²SCAN single point with density of states, 2 runs (17 atoms, 6×6×6 k-mesh, 14×14×14 k-mesh for the density of states): 20 to 21 s each on 16 vCPUs (AMD EPYC).", "Of these, the runs added for the analysis of the shells used 5.6 vCPU-minutes.", "Of these, the runs added for the analysis of the band edges used 5.3 vCPU-minutes."]}}